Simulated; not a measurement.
{"formula": "Mg2SnGeP4", "space_group": "I-4", "property": "core-level binding energy in X-ray photoemission", "of": {"line": "Ge 3d5/2"}, "method": {"name": "HSE06 without the valence electrons' spin–orbit coupling, with a core electron taken out of one atom in a supercell of 64 atoms, and the valence electrons relaxed (ΔSCF)", "program": "dft", "known_error": "In our tests without moments, this calculation in HSE06 put 15 measured lines of elements past Ti too low by 0.4 to 2.8 eV, so only differences between one element's crystals should be set against measurements."}, "notes": ["The hole leaves the supercell charged. The DFT code adds 0.22 eV for its periodic images, with the electrons' permittivity of 8.1 to 8.7 that it gives in r²SCAN.", "Counted from the valence band's top, an energy tells as much of that top as of the atom's charge, and a spectrum that is counted from the Fermi level would lie higher.", "The energies are the calculation's own, with no measured line to set their scale. In the supercell, the DFT code's search for a lower state of the electrons was off. Satellites, vibrations and surfaces are left out.", "The remaining notes are on the crystal's structure and ground state.", "The gap in r²SCAN is typically 20 to 30% too narrow, by our tests."], "values": {"binding_energy_from_the_valence_band_top_eV": 28.97, "counted_from": "the valence band's top"}, "structure": {"cell": {"a": 5.827, "c": 11.085}, "sites": [["Mg", "2a", 0, 0, 0], ["Mg", "2c", 0, 0.5, 0.25], ["Sn", "2b", 0, 0, 0.5], ["Ge", "2d", 0, 0.5, 0.75], ["P", "8g", 0.2329, 0.2652, 0.6309]], "relaxed_in": "r²SCAN", "starting_structure": "a calculated one from the Open Quantum Materials Database"}, "ground_state": {"method": "r²SCAN", "program": "dft", "energy_above_hull_meV_per_atom": 7, "magnetic_order": "none"}, "notes_on_the_results": {"notes": ["The same calculation in plain r²SCAN gives 30.04 eV. Part of that difference is the core's own, and alike in all of the element's crystals."]}, "run_times": {"this_property": ["HSE06 single point (8 atoms, 72 k-points): 17 s on 16 vCPUs (AMD EPYC).", "r²SCAN DFPT permittivity and Born charges with their ground state (8 atoms, 5×5×5 k-mesh, further k-points of its own for the field's response): 25 s on 16 vCPUs (AMD EPYC).", "pydefect, image-charge correction: 2 s on 4 vCPUs (AMD EPYC).", "HSE06 ΔSCF core-level binding energy from a ground state and a spin-polarised core-hole run (64 atoms, 9 k-points): 18 min on 32 vCPUs (AMD EPYC).", "r²SCAN single point (8 atoms, 72 k-points): 7 s on 4 vCPUs (AMD EPYC).", "r²SCAN ΔSCF core-level binding energy from a ground state and a spin-polarised core-hole run (64 atoms, 9 k-points): 1.8 min on 16 vCPUs (AMD EPYC).", "Together these used 10 vCPU-hours."]}}